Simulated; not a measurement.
{"formula": "HfPt2Zn", "space_group": "Fm-3m", "property": "orbital make-up of the electronic states", "method": {"name": "r²SCAN, with Löwdin's projections of the states", "program": "our DFT code", "known_error": "In our tests on 61 crystals, our DFT code and VASP agreed within 0.05 eV on a centre and 1 point on a share nine times in ten, but another choice of orbitals often changes a share by 10 to 60% of itself, and typically moves a centre by 0.1 eV, or by 0.3 for an early metal's d and 0.7 for a metal's p."}, "notes": ["Our DFT code projects the states on free atoms' orbitals, made orthogonal by Löwdin's method, and our own script averages over energy, so counts and shares are approximate.", "A shell's centre is the mean energy of the middle 80% of its filled states, over all its element's atoms, and its marks are the means around their 10% and 90% points. Its count includes its share of the bonds, so a formally empty shell has one too.", "In our tests against measurement (in arXiv:1505.05245 and arXiv:2007.11150), r²SCAN put the d states of Zn and Cd 1.6 to 3.2 eV too high.", "Energies are from the Fermi level, and states are counted down to −12 eV, or −17 for Hf 5d and Zn 3d. A shell may have gaps between its marks, so its centre is a mean and needn't be a level. Weight in a distant band can pull a mark far out, and the centre too.", "Densities of states are of both spins, and are converged to about 5%, except beside narrow peaks and in dips. Those at the Fermi level are averaged over about 0.1 eV, so beside a steep edge they take in its tail.", "The rest of the states lies in shells that aren't named, such as most elements' outer s, or in no orbital, as between the atoms. Most metals' empty p shells aren't projected on, so their neighbours' counts and shares take in part of that weight.", "These states are calculated without spin–orbit coupling, which would split Hf 5d and Pt 5d."], "values": {"filled_shells": {"Hf 5d": {"electrons_per_atom": 3.1, "centre_eV": -3.67, "lower_mark_eV": -6.6, "upper_mark_eV": -0.5}, "Pt 5d": {"electrons_per_atom": 9.0, "centre_eV": -3.86, "lower_mark_eV": -5.7, "upper_mark_eV": -2.1}, "Zn 3d": {"electrons_per_atom": 10.0, "centre_eV": -7.59, "lower_mark_eV": -7.8, "upper_mark_eV": -6.8}}, "states_at_the_fermi_level_per_eV_per_atom": 0.43, "mean_states_per_eV_per_atom_in_ranges_from_the_fermi_level": {"−1.5 to 0 eV": 0.4, "−0.3 to 0 eV": 0.44, "0 to 0.3 eV": 0.43, "0 to 1.5 eV": 0.42}, "shares_at_the_fermi_level_percent": {"Hf 5d": 36, "Pt 5d": 34, "the rest": 30}, "states_at_the_fermi_level_per_eV_per_atom_of_its_element": {"Hf 5d": 0.62, "Pt 5d": 0.29, "Zn 3d": 0.007}}, "structure": {"cell": {"a": 6.389}, "sites": [["Hf", "4a", 0, 0, 0], ["Pt", "8c", 0.25, 0.25, 0.25], ["Zn", "4b", 0.5, 0.5, 0.5]], "relaxed_in": "r²SCAN", "starting_structure": "a calculated one from the Materials Project"}, "ground_state": {"method": "r²SCAN", "program": "our DFT code", "energy_above_hull_meV_per_atom": 67, "magnetic_order": "none"}, "notes_on_the_results": {"notes": ["Within 1.5 eV of the Fermi level the density of states, per eV and atom and averaged over about 0.1 eV, is highest (0.83) at −0.75 eV. It stays above half of that from −0.88 to +1.08 eV. Within 1.5 eV of the Fermi level it is lowest (0.12) at −1.10 eV.", "The remaining notes are on the crystal's structure and ground state.", "The crystal lies 67 meV per atom above another structure of this formula, one from OQMD in space group Pmmn."]}, "run_times": {"this_property": ["Our DFT code, r²SCAN single point with density of states (4 atoms, 10×10×10 k-mesh, 18×18×18 k-mesh for the density of states): 20 s on 4 vCPUs (Intel Xeon)."]}}